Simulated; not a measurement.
{"series": "A free film of tetragonal (P4₂/nmc) Hf0.5Zr0.5O2 with (110) faces, 4 layers of cations thick, bare", "what_changes": "the strain", "about": "These values are gathered from the members' own records, and the series may have further members that aren't given here. A pair of members is compared in the methods that have both. The methods disagree on it if two put it in opposite orders, each by more than any stated margin, and it's otherwise too close to tell if one is within that margin. Signs are counted likewise. A percentage is null where the mean size is within the margin. Agreement between methods doesn't show that they're right.", "quantities": [{"quantity": "the mean surface energy of its two faces, in J/m²", "methods_and_checks": ["Single points, in VASP unless another code is named, on r²SCAN+rVV10 structures that the learned potential PET-MAD searched, at 0 K with static nuclei. One-shot HSE06 is HSE06's energy and levels on r²SCAN+rVV10's orbitals, without self-consistency. r²SCAN+rVV10's bare surface energies, as means over Wulff shapes, against 17 measured on oxides, nearly all by calorimetry on powders: 28% off on average (our mark is 25%), and 7 are too large in size; the changes between them are 79% off (mark 50%), and 37 of 49 go the right way. This missed our marks. The measurements disagree too: monoclinic ZrO2 has 3.45 J/m² by its heat of solution (Radha et al., 2009), and 1.93 by that of adsorbing water (Drazin and Castro, 2015). r²SCAN+rVV10's shifts of the outer atoms, against 18 from diffraction on TiO2, Al2O3, MgO and ZnO: 64% off on average (our mark is 40%), and 12 are too large in size; 16 of 18 have the right sign. This missed our marks. A search with twice the effort, from another seed, found a lower form, by over 0.02 J/m², in 0 of 40 bare films that keep their phase. The largest gain was 0.00 J/m², or 0% of their mean surface energy. The records give the forms so found, but a film with no such start may have missed as much."], "members": [{"member": "at its crystal's own lattice", "note": "It keeps its phase only while its symmetry is held.", "r²SCAN+rVV10": 2.405, "r²SCAN": 2.136, "PBEsol": 2.066, "LDA": 2.389, "one-shot HSE06": 2.027, "HSE06": 2.024}, {"member": "with its lattice free", "note": "It keeps its phase only while its symmetry is held. It isn't the lowest form, as even at the crystal's own lattice a film that we count as having left this phase lies 0.69 J/m² lower in r²SCAN+rVV10.", "r²SCAN+rVV10": 2.32, "r²SCAN": 2.075, "PBEsol": 1.972, "LDA": 2.222, "one-shot HSE06": 1.943, "HSE06": 1.939, "PBEsol in Quantum ESPRESSO": 1.965}], "agreement": {"margin": 0.02, "all methods": {"on_each_member's_sign": {"agree": 2, "disagree": 0}, "on_each_pair's_order": {"agree": 1, "disagree": 0}}, "r²SCAN against r²SCAN+rVV10": {"on_each_member's_sign": {"agree": 2, "disagree": 0}, "on_each_pair's_order": {"agree": 1, "disagree": 0}, "mean_difference": -0.257, "mean_absolute_difference_as_percent_of_the_mean_size": 10.9, "mean_absolute_difference_in_changes_between_members_as_percent_of_their_mean_size": 28.2}, "PBEsol against r²SCAN+rVV10": {"on_each_member's_sign": {"agree": 2, "disagree": 0}, "on_each_pair's_order": {"agree": 1, "disagree": 0}, "mean_difference": -0.343, "mean_absolute_difference_as_percent_of_the_mean_size": 14.5, "mean_absolute_difference_in_changes_between_members_as_percent_of_their_mean_size": 10.6}, "LDA against r²SCAN+rVV10": {"on_each_member's_sign": {"agree": 2, "disagree": 0}, "on_each_pair's_order": {"agree": 1, "disagree": 0}, "mean_difference": -0.057, "mean_absolute_difference_as_percent_of_the_mean_size": 2.4, "mean_absolute_difference_in_changes_between_members_as_percent_of_their_mean_size": 96.5}, "one-shot HSE06 against r²SCAN+rVV10": {"on_each_member's_sign": {"agree": 2, "disagree": 0}, "on_each_pair's_order": {"agree": 1, "disagree": 0}, "mean_difference": -0.377, "mean_absolute_difference_as_percent_of_the_mean_size": 16.0, "mean_absolute_difference_in_changes_between_members_as_percent_of_their_mean_size": 1.2}, "HSE06 against r²SCAN+rVV10": {"on_each_member's_sign": {"agree": 2, "disagree": 0}, "on_each_pair's_order": {"agree": 1, "disagree": 0}, "mean_difference": -0.381, "mean_absolute_difference_as_percent_of_the_mean_size": 16.1, "mean_absolute_difference_in_changes_between_members_as_percent_of_their_mean_size": 0.0}}}, {"quantity": "the film's energy over the compound's usual crystal, in meV per cation", "methods_and_checks": ["Single points, in VASP unless another code is named, on r²SCAN+rVV10 structures that the learned potential PET-MAD searched, at 0 K with static nuclei. One-shot HSE06 is HSE06's energy and levels on r²SCAN+rVV10's orbitals, without self-consistency. r²SCAN+rVV10's bare surface energies, as means over Wulff shapes, against 17 measured on oxides, nearly all by calorimetry on powders: 28% off on average (our mark is 25%), and 7 are too large in size; the changes between them are 79% off (mark 50%), and 37 of 49 go the right way. This missed our marks. The measurements disagree too: monoclinic ZrO2 has 3.45 J/m² by its heat of solution (Radha et al., 2009), and 1.93 by that of adsorbing water (Drazin and Castro, 2015). r²SCAN+rVV10's shifts of the outer atoms, against 18 from diffraction on TiO2, Al2O3, MgO and ZnO: 64% off on average (our mark is 40%), and 12 are too large in size; 16 of 18 have the right sign. This missed our marks. A search with twice the effort, from another seed, found a lower form, by over 0.02 J/m², in 0 of 40 bare films that keep their phase. The largest gain was 0.00 J/m², or 0% of their mean surface energy. The records give the forms so found, but a film with no such start may have missed as much."], "members": [{"member": "at its crystal's own lattice", "note": "It keeps its phase only while its symmetry is held.", "r²SCAN+rVV10": 1079.2, "r²SCAN": 988.1, "PBEsol": 952.2, "LDA": 1062.5, "one-shot HSE06": 955.6, "HSE06": 953.1}, {"member": "with its lattice free", "note": "It keeps its phase only while its symmetry is held. It isn't the lowest form, as even at the crystal's own lattice a film that we count as having left this phase lies 0.69 J/m² lower in r²SCAN+rVV10.", "r²SCAN+rVV10": 1044.1, "r²SCAN": 963.1, "PBEsol": 913.7, "LDA": 993.9, "one-shot HSE06": 921.2, "HSE06": 918.5}], "agreement": {"margin": 4.0, "all methods": {"on_each_member's_sign": {"agree": 2, "disagree": 0}, "on_each_pair's_order": {"agree": 1, "disagree": 0}}, "r²SCAN against r²SCAN+rVV10": {"on_each_member's_sign": {"agree": 2, "disagree": 0}, "on_each_pair's_order": {"agree": 1, "disagree": 0}, "mean_difference": -86.0, "mean_absolute_difference_as_percent_of_the_mean_size": 8.1, "mean_absolute_difference_in_changes_between_members_as_percent_of_their_mean_size": 28.8}, "PBEsol against r²SCAN+rVV10": {"on_each_member's_sign": {"agree": 2, "disagree": 0}, "on_each_pair's_order": {"agree": 1, "disagree": 0}, "mean_difference": -129.0, "mean_absolute_difference_as_percent_of_the_mean_size": 12.1, "mean_absolute_difference_in_changes_between_members_as_percent_of_their_mean_size": 9.7}, "LDA against r²SCAN+rVV10": {"on_each_member's_sign": {"agree": 2, "disagree": 0}, "on_each_pair's_order": {"agree": 1, "disagree": 0}, "mean_difference": -33.4, "mean_absolute_difference_as_percent_of_the_mean_size": 3.2, "mean_absolute_difference_in_changes_between_members_as_percent_of_their_mean_size": 95.4}, "one-shot HSE06 against r²SCAN+rVV10": {"on_each_member's_sign": {"agree": 2, "disagree": 0}, "on_each_pair's_order": {"agree": 1, "disagree": 0}, "mean_difference": -123.0, "mean_absolute_difference_as_percent_of_the_mean_size": 11.6, "mean_absolute_difference_in_changes_between_members_as_percent_of_their_mean_size": 2.0}, "HSE06 against r²SCAN+rVV10": {"on_each_member's_sign": {"agree": 2, "disagree": 0}, "on_each_pair's_order": {"agree": 1, "disagree": 0}, "mean_difference": -126.0, "mean_absolute_difference_as_percent_of_the_mean_size": 11.9, "mean_absolute_difference_in_changes_between_members_as_percent_of_their_mean_size": 1.4}}}, {"quantity": "the film's gap, in eV", "methods_and_checks": ["Single points, in VASP unless another code is named, on r²SCAN+rVV10 structures that the learned potential PET-MAD searched, at 0 K with static nuclei. One-shot HSE06 is HSE06's energy and levels on r²SCAN+rVV10's orbitals, without self-consistency. The crystals' ionisation energies in HSE06, one-shot or self-consistent, against 9 from photoemission on oxides and GaN: 7% off on average (our mark is 10%), and 3 are too large in size; the changes between them are 71% off (mark 50%), and 24 of 27 go the right way. This missed our marks. A search with twice the effort, from another seed, found a lower form, by over 0.02 J/m², in 0 of 40 bare films that keep their phase. The largest gain was 0.00 J/m², or 0% of their mean surface energy. The records give the forms so found, but a film with no such start may have missed as much. One-shot gaps are wider than self-consistent ones by 10% in TiO2, 32% in CeO2, and within 5% of them in our other compounds that had both."], "members": [{"member": "at its crystal's own lattice", "note": "It keeps its phase only while its symmetry is held.", "r²SCAN+rVV10": 3.51, "one-shot HSE06": 4.74, "HSE06": 4.6}, {"member": "with its lattice free", "note": "It keeps its phase only while its symmetry is held. It isn't the lowest form, as even at the crystal's own lattice a film that we count as having left this phase lies 0.69 J/m² lower in r²SCAN+rVV10.", "r²SCAN+rVV10": 3.5, "one-shot HSE06": 4.69, "HSE06": 4.58}], "agreement": {"margin": 0.05, "all methods": {"on_each_member's_sign": {"agree": 2, "disagree": 0}, "on_each_pair's_order": {"agree": 0, "disagree": 0, "too_close_to_tell": 1}}, "one-shot HSE06 against r²SCAN+rVV10": {"on_each_member's_sign": {"agree": 2, "disagree": 0}, "on_each_pair's_order": {"agree": 0, "disagree": 0, "too_close_to_tell": 1}, "mean_difference": 1.21, "mean_absolute_difference_as_percent_of_the_mean_size": 34.5, "mean_absolute_difference_in_changes_between_members_as_percent_of_their_mean_size": null}, "HSE06 against r²SCAN+rVV10": {"on_each_member's_sign": {"agree": 2, "disagree": 0}, "on_each_pair's_order": {"agree": 0, "disagree": 0, "too_close_to_tell": 1}, "mean_difference": 1.08, "mean_absolute_difference_as_percent_of_the_mean_size": 31.0, "mean_absolute_difference_in_changes_between_members_as_percent_of_their_mean_size": null}}}, {"quantity": "the crystal's ionisation energy through the film's faces, as their mean, in eV", "methods_and_checks": ["Single points, in VASP unless another code is named, on r²SCAN+rVV10 structures that the learned potential PET-MAD searched, at 0 K with static nuclei. One-shot HSE06 is HSE06's energy and levels on r²SCAN+rVV10's orbitals, without self-consistency. The crystals' ionisation energies in HSE06, one-shot or self-consistent, against 9 from photoemission on oxides and GaN: 7% off on average (our mark is 10%), and 3 are too large in size; the changes between them are 71% off (mark 50%), and 24 of 27 go the right way. This missed our marks. A search with twice the effort, from another seed, found a lower form, by over 0.02 J/m², in 0 of 40 bare films that keep their phase. The largest gain was 0.00 J/m², or 0% of their mean surface energy. The records give the forms so found, but a film with no such start may have missed as much. One-shot gaps are wider than self-consistent ones by 10% in TiO2, 32% in CeO2, and within 5% of them in our other compounds that had both."], "members": [{"member": "at its crystal's own lattice", "note": "It keeps its phase only while its symmetry is held.", "r²SCAN+rVV10": 8.32, "one-shot HSE06": 9.03, "HSE06": 9.05}, {"member": "with its lattice free", "note": "It keeps its phase only while its symmetry is held. It isn't the lowest form, as even at the crystal's own lattice a film that we count as having left this phase lies 0.69 J/m² lower in r²SCAN+rVV10.", "r²SCAN+rVV10": 8.38, "one-shot HSE06": 9.08, "HSE06": 9.11}], "agreement": {"margin": 0.05, "all methods": {"on_each_member's_sign": {"agree": 2, "disagree": 0}, "on_each_pair's_order": {"agree": 0, "disagree": 0, "too_close_to_tell": 1}}, "one-shot HSE06 against r²SCAN+rVV10": {"on_each_member's_sign": {"agree": 2, "disagree": 0}, "on_each_pair's_order": {"agree": 0, "disagree": 0, "too_close_to_tell": 1}, "mean_difference": 0.705, "mean_absolute_difference_as_percent_of_the_mean_size": 8.4, "mean_absolute_difference_in_changes_between_members_as_percent_of_their_mean_size": 16.7}, "HSE06 against r²SCAN+rVV10": {"on_each_member's_sign": {"agree": 2, "disagree": 0}, "on_each_pair's_order": {"agree": 1, "disagree": 0}, "mean_difference": 0.73, "mean_absolute_difference_as_percent_of_the_mean_size": 8.7, "mean_absolute_difference_in_changes_between_members_as_percent_of_their_mean_size": 0.0}}}]}